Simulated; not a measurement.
{"formula": "C5H5BrCuN3O2", "space_group": "P2_1/c", "property": "refractive index and optical absorption", "method": {"name": "r²SCAN+rVV10 by independent particles, moved to HSE06's gap, without excitons, local fields, phonons or spin–orbit coupling", "program": "dft", "known_error": "In our tests on 54 crystals with direct gaps over 1.2 eV, it missed the refractive index measured below the gap by 3% on average, while Abbe numbers were about a quarter too high, and absorption near the edge was often only half the measured."}, "notes": ["The onsets share the error of HSE06's gap. In our tests on 80 compounds of Cu or Ag, HSE06 missed the measured gap by 0.35 eV on average, and was usually too narrow.", "The remaining notes are on the crystal's structure and ground state.", "r²SCAN+rVV10 puts Cu's and Ag's filled d levels too high, so such a compound's gap is typically 0.6 to 1.1 eV too narrow, and can close."], "caution": "Some of these results are doubtful; see the notes after them.", "values": {"refractive_index_at_long_wavelengths": 1.99, "electronic_permittivity": 3.95, "refractive_index_at_589_nm": 2.1, "refractive_index_at_589_nm_by_polarisation": {"at 29° from a": 1.74, "at 30° from c": 2.21, "along b": 2.3}, "birefringence_at_long_wavelengths": 0.433, "birefringence_at_589_nm": 0.569, "abbe_number": null, "onset_of_direct_absorption_at_1_per_μm_eV": 1.85, "onset_above_band_gap_eV": 0.12, "onset_of_direct_absorption_at_10_per_μm_eV": 3.49, "direct_absorption_at_589_nm_per_μm": 3.3, "efficiency_of_an_ideal_solar_cell_0.5_μm_thick_by_direct_absorption_percent": 22.9}, "structure": {"cell": {"a": 3.675, "b": 7.233, "c": 28.167, "beta": 90.68}, "sites": [["Cu", "4e", 0.2486, 0.0785, 0.474], ["C", "4e", 0.0326, 0.0366, 0.6176], ["C", "4e", 0.0659, 0.6328, 0.1916], ["C", "4e", 0.1033, 0.2232, 0.8307], ["C", "4e", 0.1352, 0.0274, 0.6651], ["C", "4e", 0.1986, 0.2391, 0.8795], ["O", "4e", 0.3585, 0.1761, 0.1628], ["O", "4e", 0.4305, 0.1651, 0.7276], ["N", "4e", 0.1315, 0.1033, 0.4047], ["N", "4e", 0.3179, 0.1805, 0.6864], ["N", "4e", 0.3585, 0.1002, 0.9025], ["H", "4e", 0.0848, 0.1595, 0.5967], ["H", "4e", 0.1482, 0.6408, 0.2286], ["H", "4e", 0.1679, 0.0968, 0.8121], ["H", "4e", 0.4206, 0.5178, 0.3852], ["H", "4e", 0.4267, 0.113, 0.9373], ["Br", "4e", 0.2674, 0.7401, 0.4875]], "relaxed_in": "r²SCAN+rVV10", "starting_structure": "a measured one from the Crystallography Open Database"}, "ground_state": {"method": "r²SCAN+rVV10", "program": "dft", "energy_above_hull_meV_per_atom": 346, "magnetic_order": "none"}, "notes_on_the_results": {"notes": ["Every transition is moved up by 1.04 eV, which makes the least direct gap 1.75 eV, as in HSE06. The band gap in HSE06 is 1.73 eV, and without phonons nothing is absorbed between the two.", "The transition across r²SCAN+rVV10's least direct gap, at Γ, is forbidden or nearly so: its Kane energy 2|p|²/m is under 0.01 eV. The first transition at that point whose mean Kane energy is 1 eV or more lies 1.98 eV higher.", "Some polarisation reaches 1 per μm at 1.84 eV, and at 1.92 eV all of them do, a spread of 0.09 eV. The first polarisation lies nearly perpendicular to the ab plane and the last at 10° from a, 87° apart.", "Up to 9 eV, the mean ε₂, smoothed by 0.1 eV, has 6 peaks, of which the lowest in energy and the most prominent are 0.82 at 2.6 eV, 9.0 at 3.7 eV, 3.2 at 5.1 eV and 2.9 at 5.7 eV.", "Light of 589 nm lies above the direct gap, so the index there is the real part of a complex one, which we haven't tested and which can change fast with the wavelength. The mean index rises by 0.0763 from 656 to 486 nm, for an Abbe number of 14.4, which doesn't count, since the crystal absorbs at or near those wavelengths.", "Sunlight (AM1.5G) offers 21.6 mA/cm² above the band gap of 1.73 eV, of which a film 500 nm thick on a mirror, with no reflection at its front, absorbs 17.4. With only the radiative loss of a perfect absorber with that gap, a film's efficiency would be 22.9%. That is as uncertain as the absorption near the edge.", "The shift exceeds the gap that it corrects, so the strength of the absorption near the edge is uncertain. Local fields would lower the index and the absorption most for light polarised perpendicular to its chains."]}, "run_times": {"this_property": ["HSE06 single point with band energies (68 atoms, 18 k-points, bands at 7 k-points): 49 s on 32 vCPUs (AMD EPYC).", "r²SCAN+rVV10 single point with independent-particle optics (68 atoms, 48 k-points, 24-point k-mesh for the optics, 330 bands, k·p interpolation between the k-points): 60 s on 16 vCPUs (AMD EPYC).", "r²SCAN+rVV10 single point with independent-particle optics (68 atoms, 48 k-points, 1 k-point for the optics, 83 empty bands): 57 s on 16 vCPUs (AMD EPYC).", "Together these used 57 vCPU-minutes."]}}